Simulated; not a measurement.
{"formula": "C10H6CdN10O6", "space_group": "C2/c", "property": "band gap under pressure", "method": {"name": "r²SCAN+rVV10, from cells of slightly less and more volume with the shape and atoms relaxed, at 0 K", "program": "dft", "known_error": "In our tests of r²SCAN on nine mostly stiff crystals without moments, the gap's dE/d ln V was on average 1.0 eV from the measured one and its dE/dP 7 meV per GPa, though a soft crystal's error per GPa can be many times that."}, "notes": ["Its molecules, chains or layers are only weakly bound to one another, so the modulus, and any slope per GPa, is rough.", "The remaining notes are on the crystal's structure and ground state.", "The gap in r²SCAN+rVV10 is typically 20 to 30% too narrow, by our tests."], "caution": "Some of these results are doubtful; see the notes after them.", "values": {"gap_slope_with_pressure_meV_per_GPa": -30.5, "gap_slope_with_log_volume_eV": 0.57, "least_direct_gap_slope_with_log_volume_eV": 0.57, "hydrostatic_bulk_modulus_GPa": 18.7}, "structure": {"cell": {"a": 17.902, "b": 6.243, "c": 13.828, "beta": 108.41}, "sites": [["Cd", "4e", 0, 0.2433, 0.25], ["C", "8f", 0.0528, 0.4576, 0.5846], ["C", "8f", 0.1138, 0.4141, 0.6814], ["C", "8f", 0.1661, 0.4839, 0.8508], ["C", "8f", 0.1748, 0.271, 0.6876], ["C", "8f", 0.227, 0.3406, 0.8561], ["O", "8f", 0.0043, 0.048, 0.6386], ["O", "8f", 0.098, 0.1852, 0.9747], ["O", "8f", 0.1131, 0.053, 0.3676], ["N", "8f", 0.0057, 0.4095, 0.4149], ["N", "8f", 0.0597, 0.3653, 0.5005], ["N", "8f", 0.0698, 0.0617, 0.9027], ["N", "8f", 0.1091, 0.4809, 0.2637], ["N", "8f", 0.2314, 0.2338, 0.7747], ["H", "8f", 0.1631, 0.4284, 0.4171], ["H", "8f", 0.1765, 0.1853, 0.6201], ["H", "8f", 0.2264, 0.1852, 0.0725]], "relaxed_in": "r²SCAN+rVV10", "starting_structure": "a measured one from the Crystallography Open Database"}, "ground_state": {"method": "r²SCAN+rVV10", "program": "dft", "energy_above_hull_meV_per_atom": 535, "band_gap_eV": 1.62, "magnetic_order": "none"}, "notes_on_the_results": {"notes": ["With 2% less and more volume (steps of 0.02 in ln V), and the shape and atoms relaxed, the pressure changes by +0.41 and −0.34 GPa, which is a bulk modulus of 18.7 GPa. Each 1% of volume changes a by 0.42%, b by 0.48% and c by 0.20%, and the angles too.", "The r²SCAN+rVV10 gap changes by −12 meV when squeezed and by +11 meV when stretched, so dE/d ln V is 0.57 eV and dE/dP is −30.5 meV per GPa.", "The gap stays direct, so the least direct gap has nearly the same slope.", "A slope of under 1 eV in the volume is within the method's error, so even its sign is unsure."]}, "run_times": {"this_property": ["r²SCAN+rVV10 relaxation in a fixed cell, 9 runs (66 atoms, 60 k-points): from 27 s (3 steps) to 2.5 min (6 steps) on 16 vCPUs, summing to 10 min.", "r²SCAN+rVV10 single point with band energies, 3 runs (66 atoms, 16 k-points, bands at 26 k-points): 13 to 24 s each on 16 vCPUs, summing to 50 s.", "Together these used 2.9 vCPU-hours."]}}